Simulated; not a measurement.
{"formula": "TlInGa2I4", "space_group": "P2/m", "property": "relaxed structure and formation energy", "method": {"name": "r²SCAN+rVV10", "program": "our DFT code"}, "notes": ["A learned potential took the relaxation's first steps, and DFT finished it. No distortion of lower symmetry was looked for, except any that an order of spins or orbitals brings, so the crystal may be unstable against one.", "The values with spin–orbit coupling rest on a further run, with no atom moved. All the others leave it out. In our tests on six compounds, our DFT code and VASP differed by 0.01 eV per atom on average in the coupling's effect on the formation energy.", "The hull is built from a list of measured and predicted phases of these elements, in the same method. Most of those were relaxed by a learned potential and then loosely by DFT, which in a few left the potential's cell as it was.", "Without spin–orbit coupling, which lowers free atoms of Tl, Pb, Bi and Po, the cohesive energy is too high.", "A label such as Ga1 counts that element's sites, in the structure's order.", "The formation energy is relative to hcp Tl, fcc In, α-Ga and solid I₂.", "Our list of phases has no other structure of this formula, so none was compared.", "Without spin–orbit coupling, the gap in r²SCAN+rVV10 of a halide of Tl or Pb is typically about 10% too narrow.", "With spin–orbit coupling a gap in r²SCAN+rVV10 is usually too narrow, so it needn't be nearer the real one than the gap without."], "structure": {"cell": {"a": 8.159, "b": 4.712, "c": 8.308, "beta": 109.12}, "sites": [["Tl", "1a", 0, 0, 0], ["In", "1e", 0.5, 0.5, 0], ["Ga", "1f", 0, 0.5, 0.5], ["Ga", "1g", 0.5, 0, 0.5], ["I", "2m", 0.2454, 0, 0.7319], ["I", "2n", 0.2579, 0.5, 0.2694]], "relaxed_in": "r²SCAN+rVV10", "before_relaxation": {"source": "a calculated one from the Alexandria database", "space_group": "P2/m", "cell": {"a": 8.351, "b": 4.824, "c": 8.422, "beta": 109.32}, "sites": [["Tl", "1a", 0, 0, 0], ["In", "1e", 0.5, 0.5, 0], ["Ga", "1f", 0, 0.5, 0.5], ["Ga", "1g", 0.5, 0, 0.5], ["I", "2m", 0.2458, 0, 0.7326], ["I", "2n", 0.2578, 0.5, 0.2692]]}}, "values": {"formation_energy_eV_per_atom": -0.423, "energy_above_hull_meV_per_atom": 111, "cohesive_energy_eV_per_atom": 2.53, "band_gap_eV": 1.33, "gap_is_direct": true, "least_direct_gap_eV": 1.33, "density_g_per_cm3": 5.32, "volume_Å3_per_atom": 37.72, "magnetic_order": "none", "formation_energy_with_spin_orbit_eV_per_atom": -0.392, "band_gap_with_spin_orbit_eV": 1.16, "least_direct_gap_with_spin_orbit_eV": 1.19, "dimensions_of_bonding": 3, "is_polar": false, "nearest_neighbours_Å": {"Ga–I": 3.26, "In–I": 3.43, "Tl–I": 3.45}, "neighbours": {"Tl": "6 I at 3.45 Å [TlI₆ octahedron, angles 86 to 94°]", "In": "6 I (4 at 3.43 and 2 at 3.44 Å) [InI₆ octahedron, angles 86 to 94°]", "Ga1": "6 I at 3.28 Å [GaI₆ octahedron]", "Ga2": "6 I at 3.26 Å [GaI₆ octahedron]", "I1": "3 Ga (1 at 3.26 and 2 at 3.28 Å), 2 In at 3.43 Å and 1 Tl at 3.45 Å", "I2": "3 Ga (2 at 3.26 and 1 at 3.28 Å), 1 In at 3.44 Å and 2 Tl at 3.45 Å"}, "lowest_mixture_of_other_formulas": [{"formula": "TlGaI3", "space_group": "P2_1/c", "share_of_atoms": 0.625, "formation_energy_eV_per_atom": -0.645, "structure_is_from": "Alexandria"}, {"formula": "InI", "space_group": "Cmcm", "share_of_atoms": 0.25, "formation_energy_eV_per_atom": -0.522, "structure_is_from": "the Materials Project"}, {"formula": "Ga", "share_of_atoms": 0.125}], "energy_above_that_mixture_meV_per_atom": 111}, "notes_on_the_results": {"notes": ["Through its 6 I, Tl shares edges with 2 Tl, 4 In and 6 Ga, and corners with 6 Ga. Through its 6 I, In shares edges with 4 Tl, 2 In and 6 Ga, and corners with 6 Ga. Through its 6 I, Ga1 shares edges with 4 Tl, 2 In and 6 Ga, and corners with 6 In. Through its 6 I, Ga2 shares edges with 2 Tl, 4 In and 6 Ga, and corners with 6 Tl.", "No moments survive from a start with parallel spins.", "The band gap is direct, at Γ. The conduction bands are as low at the zone-boundary point k = (0.5, 0.5, −0.5), to within 0.01 eV. Here k is in the reciprocal axes of the conventional cell."], "on_the_method": {"known_error": "On compounds with a large volume per atom in our tests, it missed measured formation enthalpies by 0.06 eV per atom and volumes by 1.7% on average. Its competing phases and elements may have used any of our builds. Put on one zero, their energies agreed within 0.13 meV per atom in nine of ten, but about one magnetic run in fifty ended in another state."}}, "run_times": {"relaxation_and_ground_state": ["The learned potential PET-MAD, first guess at the structure, which DFT may not use (8 atoms): 13 s on 4 vCPUs (AMD EPYC).", "Our DFT code, r²SCAN+rVV10 single point, 2 runs (8 atoms): 8 s (24 k-points) and 14 s (32 k-points, spin-polarised) on 4 vCPUs (Intel Xeon).", "Our DFT code, r²SCAN+rVV10 relaxation (8 atoms, 32 k-points, 5 steps): 23 s on 4 vCPUs (Intel Xeon).", "Our DFT code, r²SCAN+rVV10 relaxation (8 atoms, 120 k-points, 4 steps): 9 s on 16 vCPUs (AMD EPYC).", "Our DFT code, r²SCAN+rVV10 single point with band energies (8 atoms, 32 k-points, bands at 88 k-points): 14 s on 16 vCPUs (Intel Xeon).", "Our DFT code, r²SCAN+rVV10 single point with band energies (8 atoms, 32 k-points, bands at 21 k-points): 13 s on 4 vCPUs (Intel Xeon).", "Our DFT code, r²SCAN+rVV10+SOC single point with band energies, 2 runs (8 atoms, 24 k-points): 8 s (with a search for the band edges over many further k-points) and 11 s (bands at 10 k-points) on 16 vCPUs.", "Together these used 16 vCPU-minutes."]}}